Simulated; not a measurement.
{"formula": "Nb6NiRu", "space_group": "I4/mmm", "property": "plasma frequency and Fermi velocity", "method": {"name": "r²SCAN", "program": "The DFT code and BoltzTraP2 26.3.1", "known_error": "In our tests on 28 metals, its plasma frequencies missed the measured ones by 13% in the median and were mostly too high, most of all in the magnets Fe and FeSn, at 1.7 and 2.6 times the measured."}, "notes": ["BoltzTraP2 interpolated the bands from 2326 irreducible k-points. The sums over the Fermi surface are at 300 K, without spin–orbit coupling. The plasma frequency is Drude's, unscreened. All electrons are taken to have one mean free path λ, which isn't calculated. Correlations that make electrons heavier are left out."], "structure": {"cell": {"a": 4.572, "c": 12.696}, "sites": [["Nb", "4e", 0, 0, 0.2494], ["Nb", "8g", 0, 0.5, 0.1213], ["Ni", "2a", 0, 0, 0], ["Ru", "2b", 0, 0, 0.5]], "relaxed_in": "r²SCAN", "starting_structure": "a calculated one from the Alexandria database"}, "values": {"plasma_frequency_eV": 4.29, "rms_fermi_velocity_1e5_m_per_s": 3.14, "resistivity_times_mean_free_path_1e-16_ohm_m2": 10.4, "lowest_plasma_frequency_eV": 3.37, "highest_plasma_frequency_eV": 4.68, "resistivity_times_mean_free_path_along_best_axis_1e-16_ohm_m2": 9.07, "resistivity_times_mean_free_path_along_worst_axis_1e-16_ohm_m2": 14.6}, "ground_state": {"method": "r²SCAN", "program": "dft", "energy_above_hull_meV_per_atom": 102, "magnetic_order": "none"}, "notes_on_the_results": {"notes": ["The plasma frequency is 4.68 eV in the ab plane and 3.37 along c, with a root mean square of 4.29. On their own k-mesh, these sums have 1.18 states per eV and atom at the Fermi level.", "The resistivity times λ is 9.07 × 10⁻¹⁶ Ω m² in the ab plane and 14.6 along c, with a harmonic mean of 10.4."]}, "run_times": {"this_property": ["r²SCAN single point with band energies, 2 runs (8 atoms, 400 k-points): 25 s (bands at 65 k-points) and 35 s (bands at 153 k-points) on 4 vCPUs (Intel Xeon).", "r²SCAN single point with band energies, 8 runs (8 atoms, 400 k-points): from 10 s (bands at 320 k-points) to 27 s (bands at 1,163 k-points) on 16 vCPUs, summing to 2.3 min.", "BoltzTraP2, band interpolation and Boltzmann transport, 5 runs (8 atoms, 7 bands): from 8 s (65 irreducible k-points) to 37 s (2,326 irreducible k-points) on 4 vCPUs (AMD EPYC), summing to 79 s.", "Together these used 46 vCPU-minutes."]}}